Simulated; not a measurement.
{"formula": "Sc3Ir", "space_group": "Cmcm", "property": "orbital make-up of the electronic states", "method": {"name": "r²SCAN, with Löwdin's projections of the states", "program": "our DFT code", "known_error": "In our tests on 61 crystals, our DFT code and VASP agreed within 0.05 eV on a centre and 1 point on a share nine times in ten, but another choice of orbitals often changes a share by 10 to 60% of itself, and typically moves a centre by 0.1 eV, or by 0.3 for an early metal's d and 0.7 for a metal's p."}, "notes": ["Our DFT code projects the states on free atoms' orbitals, made orthogonal by Löwdin's method, and our own script averages over energy, so counts and shares are approximate.", "A shell's centre is the mean energy of the middle 80% of its filled states, over all its element's atoms, and its marks are the means around their 10% and 90% points. Its count includes its share of the bonds, so a formally empty shell has one too.", "Energies are from the Fermi level, and states are counted down to −12 eV, or −17 for Sc 3d. A shell may have gaps between its marks, so its centre is a mean and needn't be a level. Weight in a distant band can pull a mark far out, and the centre too.", "Densities of states are of both spins, and are converged to about 5%, except beside narrow peaks and in dips. Those at the Fermi level are averaged over about 0.1 eV, so beside a steep edge they take in its tail.", "The rest of the states lies in shells that aren't named, such as most elements' outer s, or in no orbital, as between the atoms. Most metals' empty p shells aren't projected on, so their neighbours' counts and shares take in part of that weight.", "The d shell of Sc is wide enough to take in part of the neighbours' states, so its weight in the filled states and at the Fermi level can be too high.", "These states are calculated without spin–orbit coupling, which would split Ir 5d."], "caution": "The crystal's structure or ground state is in some doubt; see the notes after the results.", "structure": {"cell": {"a": 3.638, "b": 11.078, "c": 8.464}, "sites": [["Sc", "4c", 0, 0.0659, 0.25], ["Sc", "8f", 0, 0.3598, 0.0645], ["Ir", "4c", 0, 0.7431, 0.25]], "relaxed_in": "r²SCAN", "starting_structure": "a calculated one from the Alexandria database"}, "values": {"filled_shells": {"Sc 3d": {"electrons_per_atom": 1.8, "centre_eV": -1.77, "lower_mark_eV": -3.8, "upper_mark_eV": -0.2}, "Ir 5d": {"electrons_per_atom": 8.1, "centre_eV": -3.19, "lower_mark_eV": -3.8, "upper_mark_eV": -2.2}}, "states_at_the_fermi_level_per_eV_per_atom": 0.96, "mean_states_per_eV_per_atom_in_ranges_from_the_fermi_level": {"−1.5 to 0 eV": 0.66, "−0.3 to 0 eV": 0.91, "0 to 0.3 eV": 1.18, "0 to 1.5 eV": 1.33}, "shares_at_the_fermi_level_percent": {"Sc 3d": 73, "Ir 5d": 5, "the rest": 22}, "states_at_the_fermi_level_per_eV_per_atom_of_its_element": {"Sc 3d": 0.94, "Ir 5d": 0.2}}, "ground_state": {"method": "r²SCAN", "program": "our DFT code", "energy_above_hull_meV_per_atom": 73, "magnetic_order": "none"}, "notes_on_the_results": {"notes": ["Within 1.5 eV of the Fermi level the density of states, per eV and atom and averaged over about 0.1 eV, is highest (1.56) at +1.10 eV. Within 1.5 eV of the Fermi level it is lowest (0.36) at −1.45 eV.", "The remaining notes are on the crystal's structure and ground state.", "Another structure of this formula, one built by analogy with a form of Lu₃Ir, in space group Pnma, lies 37 meV per atom below the crystal."]}, "run_times": {"this_property": ["Our DFT code, r²SCAN single point with density of states (8 atoms, 500 k-points, 2,888-point k-mesh for the density of states): 22 s on 16 vCPUs (AMD EPYC)."]}}